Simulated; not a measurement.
{"formula": "Ba2OSe", "space_group": "I-42d", "property": "electric field gradients and quadrupole couplings", "method": {"name": "r²SCAN+rVV10", "program": "dft", "known_error": "In our tests on 74 crystals, 83 quadrupole couplings of various elements lay typically 10% from the measured ones, and within 25% four times in five, though small ones can be far off."}, "notes": ["The gradients are for atoms at rest. Vzz is the tensor's principal value of largest size. A coupling is the size of eQVzz/h, for the isotope's tabulated quadrupole moment Q (Stone, IAEA, INDC(NDS)-0833, 2021).", "The remaining notes are on the crystal's structure and ground state.", "The gap in r²SCAN+rVV10 is typically 20 to 30% too narrow, by our tests."], "caution": "Some of these results are doubtful; see the notes after them.", "values": {"sites": {"Ba": {"Vzz_1e21_V_per_m2": 16.2, "asymmetry": 0.83, "isotope": "137Ba", "quadrupole_coupling_size_MHz": 92.4, "highest_NQR_line_MHz": 51.3}, "O": {"Vzz_1e21_V_per_m2": 0.71, "asymmetry": 0.0, "Vzz_axis": "along c", "isotope": "17O", "quadrupole_coupling_size_MHz": 0.44, "highest_NQR_line_MHz": 0.132}, "Se": {"Vzz_1e21_V_per_m2": 4.28, "asymmetry": 0.0}}}, "structure": {"cell": {"a": 7.501, "c": 8.413}, "sites": [["Ba", "8d", 0.1775, 0.25, 0.125], ["O", "4a", 0, 0, 0], ["Se", "4b", 0, 0, 0.5]], "relaxed_in": "r²SCAN+rVV10", "starting_structure": "a calculated one from the Alexandria database"}, "ground_state": {"method": "r²SCAN+rVV10", "program": "dft", "energy_above_hull_meV_per_atom": 123, "magnetic_order": "none"}, "notes_on_the_results": {"notes": ["By Löwdin's projections, O's p orbital along the axis of Vzz holds 1.66 electrons, and the two across it 1.65 each on average. These counts move charge from anions to cations, so they compare only between sites with like neighbours, and to about 0.03 electron. In our tests an imbalance of under 0.2 electron followed the gradient poorly.", "Where the asymmetry is near 1, Vzz's sign and axis say little.", "The remaining notes are on the crystal's structure and ground state.", "Another structure of this formula, one built by analogy with a form of Ba₂OTe, in space group P4/nmm, lies 95 meV per atom below the crystal."]}, "run_times": {"this_property": ["r²SCAN+rVV10 single point with electric field gradients (8 atoms, 192 k-points): 10 s on 4 vCPUs (AMD EPYC).", "r²SCAN+rVV10 single point (8 atoms, 192 k-points): 15 s on 4 vCPUs (AMD EPYC).", "Together these used 1.7 vCPU-minutes."]}}